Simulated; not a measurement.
{"formula": "Al7BN8", "space_group": "Cm", "property": "point defect", "of": {"defect": "N on B's site"}, "method": {"name": "DD-RSH-CAM supercell at one k-point, with the atoms relaxed from where r²SCAN left them after a search in PBEsol, and corrected for its size, with r²SCAN's changes of energy in a larger supercell of 240 atoms", "program": "VASP 6.6.1, with our DFT code for the band gap and the permittivities, and pydefect 0.10.1 for the correction", "known_error": "This sort of defect wasn't checked systematically, but donors' levels deeper than 0.1 eV were 0.4 eV from measured ones on average, and anion vacancies' 0.2 eV; those tests had no larger supercell and no relaxation in the hybrid."}, "notes": ["Charges from +2 to −2 were calculated, in a supercell of 96 atoms whose images lie 9.8 Å apart. There, at one mean-value k-point, away from Γ, VASP relaxed 23 defect structures with PBEsol, and then, with r²SCAN, the best at each charge that the defect held. A relaxation stops, often at its first step in the second functional, once it is predicted to gain under 4 meV more in the first or 8 meV in the second, and that gain is counted. One that runs out of steps may have up to 50 meV left. The size correction (after Kumagai and Oba) uses a static permittivity of 8.9 to 9.6 by axis.", "Only the nearest neighbours are listed, so longer bonds may be left out.", "The remaining notes are on the crystal's structure and ground state.", "The gap in r²SCAN is typically 20 to 30% too narrow, by our tests."], "caution": "Some of these results are doubtful; see the notes after them.", "values": {"host_band_gap_eV": 5.96, "stable_charges": null, "transition_levels": [{"charges": "+2/+1", "above_valence_band_eV": 1.3, "below_conduction_band_eV": 4.66}, {"charges": "+1/-1", "above_valence_band_eV": null, "below_conduction_band_eV": null}, {"charges": "-1/-2", "above_valence_band_eV": 4.36, "below_conduction_band_eV": 1.6}]}, "structure": {"cell": {"a": 9.765, "b": 6.091, "c": 7.182, "beta": 132.7}, "sites": [["Al", "2a", 0, 0, 0], ["Al", "2a", 0.0951, 0, 0.6771], ["Al", "2a", 0.5158, 0, 0.004], ["Al", "4b", 0.2637, 0.2519, 0.5113], ["Al", "4b", 0.3422, 0.2446, 0.1726], ["B", "2a", 0.5887, 0, 0.6741], ["N", "2a", 0.3235, 0, 0.0039], ["N", "2a", 0.4203, 0, 0.6709], ["N", "2a", 0.7938, 0, 0.9766], ["N", "2a", 0.9055, 0, 0.6749], ["N", "4b", 0.0727, 0.2707, 0.5221], ["N", "4b", 0.1504, 0.2458, 0.1743]], "relaxed_in": "r²SCAN", "starting_structure": "an ordered model of a disordered alloy, made by putting other elements into a structure from the Materials Project or the Crystallography Open Database and relaxing it with the learned potential PET-OMat"}, "ground_state": {"method": "r²SCAN", "program": "our DFT code", "energy_above_hull_meV_per_atom": 136, "magnetic_order": "none"}, "notes_on_the_results": {"notes": ["VASP then relaxed the perfect cell and five of the defect's structures in DD-RSH-CAM, on the same lattice. The perfect cell's atoms moved by up to 0.01 Å, which gained 0.01 eV, and the defect's structures were given the same moves beforehand. The valence-band top is the perfect cell's highest level, moved by r²SCAN's step from its k-point to the true top. The gap of 5.96 eV is DD-RSH-CAM's by our DFT code on r²SCAN's structure, plus the 0.01 eV by which relaxing widened it at the cell's k-point. DD-RSH-CAM's share of exact exchange falls from 100% at short range to 23% at long range, which is the inverse of the crystal's electronic permittivity, and is half way between at 0.3 Å.", "At a charge of 0 it was run only without spin, between two states that have spin. So a lower state there may have been missed, and the level that skips it isn't settled.", "With r²SCAN, VASP also relaxed the states that are stable or nearly so in a larger supercell, of 240 atoms whose images lie 14.4 Å apart, and corrected them likewise. That changed their energies by −0.04 eV at +2, +0.02 eV at +1, +0.04 eV at 0, −0.07 eV at −1 and −0.10 eV at −2. DD-RSH-CAM wasn't run in that cell, and its energies at those charges are given the same changes. A still larger cell might move a level by up to as much again, either way.", "As the Fermi level rises through the gap, the defect's charge seems to go from +2 to +1, then −1, then −2. (+2/+1) lies 1.30 eV above the valence-band top and 4.66 eV below the conduction-band bottom. (+1/−1) isn't settled, and came out 2.43 eV above the valence-band top and 3.53 eV below the conduction-band bottom. It takes more than one electron at once (negative U), and there the charge 0 lies 0.14 eV higher. (−1/−2) lies 4.36 eV above the valence-band top and 1.60 eV below the conduction-band bottom.", "Counting from the valence-band top, the study from r²SCAN's energies, in HSE06's gap of 5.1 eV, has (+2/+1) at 0.92 eV; (+1/0) at 1.94 eV; (0/−1) at 1.98 eV; (−1/−2) at 3.65 eV. That puts (+2/+1) 4.17 eV, (+1/0) 3.14 eV, (0/−1) 3.11 eV and (−1/−2) 1.44 eV below HSE06's conduction-band bottom.", "At a charge of +2, it has 3 N at 1.34 Å, where B had 4 N at 1.63 to 1.71 Å (of which 1 N is now 2.91 Å away), and lies 0.6 Å off the site. At a charge of +1, with one unpaired electron and 69% of the atoms' spin on one N, it has 3 N at 1.43 Å, where B had 4 N at 1.63 to 1.71 Å (of which 1 N is now 2.87 Å away), and lies 0.5 Å off the site. At a charge of −1, with one unpaired electron and 79% of the atoms' spin on one N, it has 2 N at 1.46 to 1.50 Å, where B had 4 N at 1.63 to 1.71 Å (of which 2 N are now 2.78 Å away), and lies 0.4 Å off the site, and 2 N atoms have moved 0.8 Å away from the defect's site. At a charge of −2, it has 2 N at 1.56 to 1.59 Å, where B had 4 N at 1.63 to 1.71 Å (of which 2 N are now 2.81 to 3.14 Å away), and lies 0.9 Å off the site, and one N atom has moved 1.1 Å away from the defect's site.", "The defect's own relaxation in DD-RSH-CAM gained 0.22 eV at +2, 0.08 eV at +1, 0.07 eV at 0, 0.03 eV at −1 and 0.03 eV at −2.", "The following capture's numbers are only for information, and aren't settled, since one of its two states isn't counted as stable. At a charge of +1 the defect can capture an electron from the conduction-band bottom, which frees 3.39 eV. The atoms then move, by 1.7 amu^½ Å in mass-weighted distance, and give 1.07 eV to phonons, so the emission peaks at 2.32 eV. Of that relaxation, 0.25 eV is the correction for the cell's size, mostly for the ions' polarisation beyond it. The motion and its forces are only those within the cell. By the forces that set off that motion, the phonons' mean energy is 73 meV, and so the Huang–Rhys factor is 15. That makes the band 0.66 eV wide at half its height in the cold, and 0.70 eV at 300 K. The two states' parabolas cross 1.3 eV up, which is the classical barrier to capture without light. Any error in DD-RSH-CAM's gap passes into these energies. This capture is at the level (+1/0), 2.57 eV above the valence-band top and 3.39 eV below the conduction-band bottom. That isn't among the levels above, since the state at a charge of 0 misses being stable by 0.14 eV where it comes nearest. In that state, it has 3 N at 1.51 to 1.58 Å, where B had 4 N at 1.63 to 1.71 Å (of which 1 N is now 2.88 Å away), and one N atom has moved 0.9 Å away from the defect's site."]}, "run_times": {"this_property": ["Our DFT code, r²SCAN DFPT permittivity and Born charges with their ground state (16 atoms, 4×4×4 k-mesh, further k-points of its own for the field's response): 8 s on 16 vCPUs (AMD EPYC).", "Our DFT code, RPA@r²SCAN dielectric matrix at one q-point with its ground state (16 atoms, 4 k-points, 655 empty bands, 150 eV screening cutoff): 11 s on 16 vCPUs (AMD EPYC).", "Our DFT code, DD-RSH-CAM single point (16 atoms, 32 k-points): 24 s on 16 vCPUs (AMD EPYC).", "Our DFT code, r²SCAN single point (16 atoms, 4×4×4 k-mesh): 10 s on 4 vCPUs (AMD EPYC).", "Our DFT code, HSE06 single point (16 atoms, 32 k-points): 18 s on 16 vCPUs (AMD EPYC).", "Our DFT code, r²SCAN single point with band energies (16 atoms, 108 k-points, bands at 4 k-points): 11 s on 4 vCPUs (AMD EPYC).", "Our DFT code, r²SCAN DFPT Γ-point phonons, permittivity and Born charges with their ground state (16 atoms, 4×4×4 k-mesh, further k-points of its own for the field's response): 24 s on 16 vCPUs (AMD EPYC).", "pydefect, finite-size charge corrections, 29 runs: 2 to 3 s each on 4 vCPUs, summing to 63 s.", "Its runs, timed or not, include those on the perfect crystal, and the semilocal search for the defect's structures."]}}